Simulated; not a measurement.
{"material": "amorphous Ti₀.₆Zr₀.₄O₂ on GaN", "family": "amorphous insulators on GaN and silicon carbide", "design": {"channel": "GaN", "host": "Ti", "guest": "Zr", "share": 0.4, "nitrogen": 0}, "what": "one cell of amorphous Ti₀.₆Zr₀.₄O₂", "formula": "Ti21Zr14O70", "method": "Quenched from the melt with the learned potential PET-MAD, which also gave the vibrations, and relaxed with its cell in r²SCAN (our DFT code). The gap with vibrations is from one snapshot, so its difference from the gap at rest is noisy. A gap is at Γ. It passes over one filled level for every 20 anions, and up to as many empty ones that are spread over fewer than ten atoms. The optical permittivity is from r²SCAN in VASP.", "check_against_measurements": {"summary": "Barriers for holes were compared with 18 photoemission values from three groups, mostly of simple oxides on GaN. A change of insulator within one group's values was 0.63 eV off, against 1.03 eV for predicting no change, but among the metal oxides alone it was hardly better than predicting no change. Barriers for electrons failed the same check (1.6 eV off, no better than no change), and oxynitrides, the interface's own dipole and the other properties are unchecked.", "properties": {"barrier for holes": {"bar": "missed, with an error in a change of 0.63 eV, where 0.5 was allowed and predicting no change gives 1.03", "least_change_taken_as_resolved": "0.65 eV"}}, "failed": {"barrier for electrons": "an error in a change of 1.63 eV, against a bar of 0.50 and 1.60 for predicting no change"}}, "known_limit": "Against 12 measured cases on GaN and SiC, ten of this method's conduction edges were within about 0.8 eV, as often high as low. MgO's was about 3 eV too low, and that of an oxide of Al and Ti 1.5 eV too high. So a change in the barrier for electrons between insulators was no better than predicting none.", "caveats": ["By our own rule, a cell is partly crystallised if its cations' strongest Bragg peak is over half a perfect crystal's. Glassy ones have 0.15 to 0.4 of it, and some lie between.", "The hybrid's gaps of these glasses can miss those of real films by about 2 eV either way. Silica's is 9.9 eV against a measured 8.9 (Afanas'ev and Stesmans, 2000), and MgO's barriers on GaN are 2.3 eV for holes and 0.1 for electrons, against a measured 1.2 and 2.8 (Supardan and colleagues, 2019)."], "quench_ps": 13.8, "partly_crystallised": false, "density_g_cm3": 3.818, "optical_permittivity_zz": 4.374, "gap_ev": {"r2scan": 3.644, "hse06": 4.759, "dielectric_dependent_pbe0": 5.317, "dielectric_dependent_pbe0_with_vibrations": 4.973}, "cations": {"Ti": {"anions_around": 5.095, "median_bond_angstrom": 1.894}, "Zr": {"anions_around": 6.286, "median_bond_angstrom": 2.112}}, "largest_force_left_ev_angstrom": 0.036, "structure_from_learned_potential": {"lattice_angstrom": [[11.4, 0.0, 0.0], [0.0, 11.4, 0.0], [0.0, 0.0, 11.4]], "sites_fractional": [["Ti", 0.4994, 0.7499, 0.4444], ["O", 0.7329, 0.8922, 0.6844], ["O", 0.7443, 0.1253, 0.0449], ["Ti", 0.4098, 0.2006, 0.3857], ["O", 0.152, 0.9784, 0.185], ["O", 0.8695, 0.3535, 0.2358], ["O", 0.8913, 0.294, 0.7328], ["O", 0.0055, 0.8679, 0.6312], ["O", 0.6186, 0.8551, 0.4808], ["O", 0.0607, 0.2294, 0.1383], ["O", 0.5358, 0.4857, 0.7713], ["O", 0.925, 0.2904, 0.4719], ["O", 0.3295, 0.06, 0.3216], ["O", 0.182, 0.4113, 0.4806], ["Zr", 0.5555, 0.6442, 0.8824], ["Ti", 0.8844, 0.9132, 0.7307], ["Zr", 0.5454, 0.4924, 0.3232], ["O", 0.5227, 0.8342, 0.8241], ["Ti", 0.7969, 0.3119, 0.3684], ["Zr", 0.6929, 0.0081, 0.4109], ["O", 0.0536, 0.1463, 0.584], ["Ti", 0.4329, 0.8982, 0.9603], ["Ti", 0.1961, 0.7041, 0.9712], ["O", 0.4821, 0.2109, 0.2389], ["O", 0.8825, 0.0743, 0.735], ["O", 0.8316, 0.3214, 0.0011], ["O", 0.2295, 0.1691, 0.7522], ["Zr", 0.6348, 0.5013, 0.6189], ["O", 0.3106, 0.6766, 0.1348], ["O", 0.156, 0.8887, 0.4046], ["O", 0.4679, 0.1145, 0.6925], ["O", 0.5357, 0.1281, 0.4669], ["Ti", 0.3242, 0.4695, 0.4908], ["Ti", 0.3094, 0.0921, 0.6492], ["O", 0.2555, 0.944, 0.631], ["Zr", 0.2482, 0.5251, 0.2017], ["O", 0.0685, 0.1244, 0.3394], ["O", 0.9731, 0.4735, 0.8935], ["O", 0.0991, 0.5763, 0.275], ["Zr", 0.3971, 0.3053, 0.0975], ["Ti", 0.5865, 0.8184, 0.6746], ["O", 0.3035, 0.8154, 0.9348], ["Ti", 0.9058, 0.1846, 0.609], ["Ti", 0.9261, 0.4557, 0.7442], ["Zr", 0.0026, 0.9482, 0.0172], ["Zr", 0.6076, 0.1045, 0.1477], ["O", 0.7497, 0.1446, 0.5447], ["Ti", 0.1775, 0.5844, 0.6983], ["O", 0.4359, 0.3618, 0.4316], ["O", 0.2427, 0.396, 0.0732], ["Zr", 0.8211, 0.1881, 0.8791], ["Zr", 0.8862, 0.1932, 0.1391], ["Ti", 0.1224, 0.4175, 0.9515], ["Ti", 0.15, 0.8469, 0.564], ["O", 0.8589, 0.9687, 0.4176], ["O", 0.4208, 0.4482, 0.1984], ["O", 0.9061, 0.8816, 0.8834], ["O", 0.7953, 0.5138, 0.6785], ["O", 0.6537, 0.4458, 0.1966], ["O", 0.5492, 0.0188, 0.0007], ["O", 0.3883, 0.8122, 0.3407], ["O", 0.5886, 0.328, 0.6228], ["O", 0.9761, 0.7893, 0.2525], ["O", 0.0777, 0.782, 0.045], ["O", 0.5215, 0.7544, 0.0331], ["O", 0.2109, 0.4608, 0.8272], ["O", 0.3912, 0.3016, 0.8889], ["O", 0.5455, 0.5881, 0.4905], ["Zr", 0.9992, 0.9473, 0.3181], ["O", 0.1188, 0.2653, 0.9214], ["O", 0.3381, 0.5665, 0.3703], ["O", 0.2875, 0.1619, 0.0736], ["O", 0.9223, 0.0147, 0.1681], ["O", 0.6231, 0.9715, 0.2591], ["O", 0.2878, 0.181, 0.5137], ["O", 0.9437, 0.1142, 0.9681], ["O", 0.1388, 0.0078, 0.9298], ["O", 0.5479, 0.6691, 0.2792], ["O", 0.6821, 0.5654, 0.9617], ["O", 0.6617, 0.1647, 0.7894], ["O", 0.6918, 0.4173, 0.4299], ["O", 0.7464, 0.1715, 0.2883], ["O", 0.2488, 0.2686, 0.2999], ["Ti", 0.1767, 0.1544, 0.2053], ["Ti", 0.0174, 0.6613, 0.1684], ["O", 0.8819, 0.5937, 0.1333], ["O", 0.1279, 0.5703, 0.0523], ["O", 0.5494, 0.2462, 0.0275], ["O", 0.147, 0.6802, 0.822], ["Ti", 0.6047, 0.1795, 0.6205], ["O", 0.63, 0.6725, 0.7098], ["Ti", 0.2823, 0.9249, 0.2752], ["Ti", 0.4472, 0.752, 0.1762], ["Zr", 0.121, 0.2466, 0.453], ["Ti", 0.3811, 0.4488, 0.8145], ["O", 0.1914, 0.695, 0.5827], ["O", 0.3306, 0.5081, 0.6549], ["O", 0.3939, 0.5691, 0.9168], ["O", 0.4483, 0.7783, 0.5898], ["Ti", 0.2197, 0.1369, 0.9136], ["O", 0.3869, 0.9026, 0.1379], ["O", 0.3673, 0.037, 0.8842], ["Zr", 0.5068, 0.1505, 0.8813], ["Zr", 0.774, 0.4736, 0.0792], ["O", 0.0443, 0.5091, 0.657]]}, "structure_after_r2scan": {"lattice_angstrom": [[11.446, 0.145, -0.161], [0.145, 11.616, -0.001], [-0.161, -0.001, 11.134]], "sites_fractional": [["Ti", 0.4863, 0.7343, 0.455], ["O", 0.7318, 0.9017, 0.6634], ["O", 0.7482, 0.1231, 0.0372], ["Ti", 0.4088, 0.191, 0.3911], ["O", 0.1526, 0.9782, 0.1818], ["O", 0.8948, 0.3744, 0.2225], ["O", 0.8747, 0.2947, 0.7296], ["O", 0.0108, 0.8712, 0.6349], ["O", 0.6142, 0.8253, 0.484], ["O", 0.0689, 0.2319, 0.1482], ["O", 0.5277, 0.4895, 0.7711], ["O", 0.9106, 0.2913, 0.461], ["O", 0.3283, 0.0506, 0.3274], ["O", 0.1779, 0.4065, 0.4493], ["Zr", 0.5494, 0.6457, 0.8852], ["Ti", 0.8846, 0.9193, 0.7273], ["Zr", 0.5451, 0.491, 0.3309], ["O", 0.532, 0.8402, 0.8279], ["Ti", 0.7899, 0.3466, 0.3371], ["Zr", 0.6949, 0.979, 0.4478], ["O", 0.0424, 0.1601, 0.5904], ["Ti", 0.4352, 0.902, 0.9613], ["Ti", 0.2136, 0.7002, 0.9542], ["O", 0.4912, 0.201, 0.2519], ["O", 0.8826, 0.0757, 0.731], ["O", 0.8246, 0.3218, 0.9946], ["O", 0.2162, 0.1633, 0.7493], ["Zr", 0.6375, 0.4949, 0.6244], ["O", 0.3213, 0.6714, 0.1275], ["O", 0.15, 0.8807, 0.4024], ["O", 0.4547, 0.1395, 0.7006], ["O", 0.5264, 0.1105, 0.4831], ["Ti", 0.3205, 0.4549, 0.4841], ["Ti", 0.3046, 0.0937, 0.6486], ["O", 0.2579, 0.945, 0.6254], ["Zr", 0.249, 0.533, 0.2004], ["O", 0.0808, 0.1174, 0.3478], ["O", 0.9702, 0.4691, 0.9004], ["O", 0.108, 0.6169, 0.265], ["Zr", 0.3907, 0.2967, 0.1162], ["Ti", 0.5902, 0.8142, 0.677], ["O", 0.3139, 0.813, 0.9207], ["Ti", 0.8904, 0.1936, 0.6], ["Ti", 0.9255, 0.4488, 0.7461], ["Zr", 0.0019, 0.9459, 0.0293], ["Zr", 0.6233, 0.1087, 0.1557], ["O", 0.7414, 0.1314, 0.5489], ["Ti", 0.1695, 0.576, 0.6862], ["O", 0.4385, 0.3533, 0.4355], ["O", 0.2366, 0.3947, 0.0858], ["Zr", 0.819, 0.1799, 0.8764], ["Zr", 0.8942, 0.2067, 0.1325], ["Ti", 0.1239, 0.4151, 0.9541], ["Ti", 0.1526, 0.8439, 0.5673], ["O", 0.863, 0.9558, 0.4258], ["O", 0.43, 0.4475, 0.1939], ["O", 0.9006, 0.8903, 0.8844], ["O", 0.796, 0.519, 0.6927], ["O", 0.6824, 0.4446, 0.2207], ["O", 0.5452, 0.0194, 0.0142], ["O", 0.3817, 0.8028, 0.3439], ["O", 0.6046, 0.3237, 0.6341], ["O", 0.9726, 0.8246, 0.1953], ["O", 0.0967, 0.7853, 0.0221], ["O", 0.5249, 0.7561, 0.0367], ["O", 0.2083, 0.4592, 0.8278], ["O", 0.3925, 0.3099, 0.8962], ["O", 0.5293, 0.5783, 0.5024], ["Zr", 0.9974, 0.9518, 0.3183], ["O", 0.1195, 0.2664, 0.9219], ["O", 0.3409, 0.5598, 0.3698], ["O", 0.286, 0.1553, 0.0694], ["O", 0.9239, 0.0366, 0.1767], ["O", 0.6421, 0.9864, 0.2823], ["O", 0.2776, 0.1861, 0.5138], ["O", 0.9505, 0.1175, 0.9703], ["O", 0.1348, 0.002, 0.9322], ["O", 0.5459, 0.6616, 0.2861], ["O", 0.6698, 0.5588, 0.9734], ["O", 0.654, 0.1488, 0.7968], ["O", 0.6897, 0.4295, 0.4457], ["O", 0.7538, 0.2099, 0.2652], ["O", 0.2751, 0.2591, 0.2826], ["Ti", 0.1857, 0.1473, 0.206], ["Ti", 0.0249, 0.6782, 0.1409], ["O", 0.8917, 0.6035, 0.1138], ["O", 0.135, 0.5759, 0.043], ["O", 0.5448, 0.2425, 0.0423], ["O", 0.1481, 0.6768, 0.807], ["Ti", 0.5996, 0.1766, 0.6292], ["O", 0.6335, 0.6714, 0.7173], ["Ti", 0.2804, 0.9195, 0.2762], ["Ti", 0.4488, 0.749, 0.1779], ["Zr", 0.1037, 0.2478, 0.456], ["Ti", 0.3775, 0.45, 0.8173], ["O", 0.1856, 0.6896, 0.5736], ["O", 0.3181, 0.4948, 0.649], ["O", 0.384, 0.5804, 0.9111], ["O", 0.4448, 0.7765, 0.6026], ["Ti", 0.2101, 0.1281, 0.9126], ["O", 0.3833, 0.8974, 0.1395], ["O", 0.3656, 0.0369, 0.8822], ["Zr", 0.5011, 0.152, 0.8906], ["Zr", 0.7876, 0.4762, 0.0787], ["O", 0.0389, 0.4955, 0.6491]]}, "run_times": ["r²SCAN and HSE06 on the channel's crystal in our DFT code (4 atoms): 11 s on 16 vCPUs (Intel Xeon).", "melt, quench and vibrations of the glass with PET-MAD, 6 runs (105 atoms): 2,243 to 2,755 s each on 4 vCPUs (AMD EPYC).", "r²SCAN relaxation of the glass in our DFT code, 6 runs (105 atoms): 144 to 437 s each on 16 vCPUs (AMD EPYC, Intel Xeon).", "levels of the glass in our DFT code, once with HSE06 and twice with dielectric-dependent PBE0, 6 runs (105 atoms): 324 to 544 s each on 16 vCPUs (AMD EPYC, Intel Xeon).", "melt and quench of the insulator on the channel with PET-MAD, 10 runs (282 atoms): 797 to 4,370 s each on 16 vCPUs (AMD EPYC, Intel Xeon).", "r²SCAN relaxation of the stack in our DFT code, 10 runs (372 atoms): 378 to 1,005 s each on 16 vCPUs (AMD EPYC, Intel Xeon)."]}